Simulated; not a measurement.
{"formula": "SrZnTeO5", "space_group": "C2/c", "property": "spin–orbit splittings at the band edges", "method": {"name": "r²SCAN with spin–orbit coupling", "program": "dft", "known_error": "In our tests on 11 semiconductors with no atom heavier than tellurium, r²SCAN's split-off energies were typically 5% under the measured ones (in Carrier and Wei, arXiv:cond-mat/0403409), while its gaps are usually too narrow, and its spin splittings have had only one test against measurement (Sakano et al., arXiv:1205.3005)."}, "notes": ["The bands, and so the gap, were made self-consistent with spin–orbit coupling, with no atom moved.", "The crystal has an inversion, which with time reversal keeps every level twofold, so no band's spins are split.", "The remaining notes are on the crystal's structure and ground state.", "The gap of an oxide of Zn, Cd, In or tetravalent Sn in r²SCAN is often half the real one."], "structure": {"cell": {"a": 6.773, "b": 9.397, "c": 7.418, "beta": 113.18}, "sites": [["Sr", "4e", 0, 0.334, 0.25], ["Zn", "4e", 0, 0.6911, 0.25], ["Te", "4a", 0, 0, 0], ["O", "4e", 0, 0.0655, 0.25], ["O", "8f", 0.094, 0.1902, 0.586], ["O", "8f", 0.206, 0.4464, 0.9222]], "relaxed_in": "r²SCAN", "starting_structure": "a calculated one from the Alexandria database"}, "values": {"r²SCAN_gap_without_the_coupling_eV": 2.5, "r²SCAN_gap_with_the_coupling_eV": 2.5, "valence_top_at": "Γ", "conduction_bottom_at": "Γ", "valence_spin_splitting_meV": 0, "valence_spin_splitting_coefficient_α_eV_Å": 0, "conduction_spin_splitting_meV": 0, "conduction_spin_splitting_coefficient_α_eV_Å": 0}, "ground_state": {"method": "r²SCAN", "program": "dft", "energy_above_hull_meV_per_atom": 5, "magnetic_order": "none"}, "notes_on_the_results": {"notes": ["Without the coupling, neither edge is a threefold level that lies clear of the other bands, so no split-off energy is given."]}, "run_times": {"this_property": ["r²SCAN+SOC single point with band energies (16 atoms, 45 k-points, with a search for the band edges over many further k-points): 21 s on 16 vCPUs (AMD EPYC)."]}}